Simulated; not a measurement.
{"formula": "Sr3Cu2Sc2O5S2", "space_group": "I4/mmm", "property": "the band gap in LAK, TASK, mTASK or HLE17, semilocal stand-ins for a hybrid", "method": {"name": "a meta-GGA made for gaps, starting from the crystal as relaxed in r²SCAN", "program": "VASP 6.6.1", "settings": {"functional": "HLE17"}, "run_in": "HLE17", "in_general": "Each meta-GGA is self-consistent on the ground state's structure and magnetic order, without spin–orbit coupling. In our tests against measured gaps, mean errors for s–p semiconductors and wide-gap insulators were: TASK +0.1 and −0.5 eV, mTASK +0.4 and +0.5, LAK −0.2 and −2.4, HLE17 −0.3 and −1.7, and r²SCAN −0.6 and −2.5. All were low for oxides with empty d shells, and TASK averaged −0.7 in oxides and fluorides. VASP gives the levels, and our own scripts find the band edges. Any check in GPAW calls Libxc through a wrapper of our own for LAK and HLE17, and makes some of its PAW files afresh.", "caveats": ["HLE17's authors scaled its exchange and correlation empirically, partly to match semiconductors' measured band gaps, and this crystal may have been among those used."]}, "values": {"band_gap_in_HLE17_in_eV": 2.58, "excess_of_the_least_direct_gap_over_the_band_gap_in_HLE17_in_eV": 0}, "structure": {"cell": {"a": 4.068, "c": 25.936}, "sites": [["Sr", "2a", 0, 0, 0], ["Sr", "4e", 0, 0, 0.1445], ["Cu", "4d", 0, 0.5, 0.25], ["Sc", "4e", 0, 0, 0.4237], ["O", "2b", 0, 0, 0.5], ["O", "8g", 0, 0.5, 0.0864], ["S", "4e", 0, 0, 0.3009]], "relaxed_in": "r²SCAN", "starting_structure": "a measured one from the Crystallography Open Database"}, "notes_on_the_results": {"notes": ["Band gap in HLE17, by VASP, on the structure that r²SCAN gave: 2.58 eV, direct, at Γ.", "Band gap in r²SCAN itself, by our DFT code in the ground state: 2.26 eV, direct, at Γ."]}, "run_times": {"this_calculation": ["VASP, HLE17 ground state and band-edge search (14 atoms, 49 k-points): 4.5 min on 16 vCPUs (Intel Xeon)."]}}